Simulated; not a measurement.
{"title": "Br• breaking the Si–Si chain bond of (*Si)(*SiF)SiF₂, on Si(110), with one F on each top Si atom (after 1 F₂)", "sort": "a radical's attack on a chain bond", "process": "chemical etching, by neutral molecules or atoms in a vacuum, with no ions, light or solvent", "equation": "(*Si)(*SiF)SiF₂ + Br(g) → (*Si)SiBrF₂ + *SiF•", "notation": "A star marks an atom that is bound to the rest of the solid, a dot a dangling bond, and (g) one molecule or atom in the gas.", "surface": "Si(110), with one F on each top Si atom. It was made from the H-ended face, with F in place of each H. The surface had already been through (*Si)(*SiF)₂SiF + F₂(g) → (*Si)(*SiF)SiF₂ + *SiF₂. Each earlier step gave the lowest such product that a search found, whatever its barrier.", "molecules": ["Br, bromine atom"], "series": [{"series": "A radical breaks one of a surface atom's bonds (the surface: Si(110), with one F on each top Si atom; the site: 1; the bond: to *SiF (a chain bond); the atom's end groups: F₂; the atom's bonds to the solid: 2; the atom that the radical attacks: the reacting one; the earlier steps: 1 × F₂)", "what_changes": "the etchant", "here": "Br"}, {"series": "A radical breaks one of a surface atom's bonds (the etchant: Br; the atom's end groups: F₂; the atom's bonds to the solid: 2; the atom that the radical attacks: the reacting one; the earlier steps: 1 × F₂; the kind of bond: one to the solid)", "what_changes": "the surface and its site", "here": "Si(110), with one F on each top Si atom; site 1; (*Si)(*SiF)SiF₂; bond to *SiF (a chain bond)"}, {"series": "A radical breaks one of a surface atom's bonds (the etchant: Br; the surface: Si(110), with one F on each top Si atom; the site: 1; the atom's end groups at first: F; the atom that the radical attacks: the reacting one; the kind of bond: one to the solid; the earlier steps' gas: F₂)", "what_changes": "the number of earlier steps on that atom", "here": "1, (*Si)(*SiF)SiF₂, bond to *SiF (a chain bond)"}], "method": {"slab": "The slab was cut from the bulk crystal, with 5 atomic layers and an H-capped back. The lowest layer and its H are held. For this record DFT relaxed all but the 24 held atoms of the slab's 86 (Si₆₀H₁₂F₁₄), in a periodic cell of 11.53 by 10.87 Å at 90° (1.25 nm²) that is 22.5 Å high.", "dft": "Plane-wave PAW DFT, with a cutoff of 570 eV (around which the plane waves fade out), a 2×2 mesh of k-points shifted from Γ by 0.5 and 0.5 of a step, Gaussian smearing of 0.01 eV and a dipole correction. Each gas is one molecule in a box, at the same cutoff. Structures were converged on r²SCAN+rVV10's own forces, to 0.03 eV/Å unless a doubt says otherwise, by our optimiser, in which a learned potential only chooses the next point. Each energy is then a single point with a search for lower electronic states, magnetic ones included. The values in HSE06-D3(BJ), rev-vdW-DF2 and RPBE are such single points on r²SCAN+rVV10's structures, and not those methods' own minima or saddles. RPBE has no dispersion term, so can put a state that dispersion binds, as it does a large adsorbed molecule, far too high.", "search": "Paths were searched with the potential PET-MAD (PET-MAD-S 1.6, learned from r²SCAN without spin), with D3(BJ) added. From 1 choice of reacting atoms it relaxed 80 poses with the bonds half made, tried to climb from 2 of them to saddles, and drove the bonds from 26 other starts, and found 0 paths. A path, or another reaction altogether, may exist. Beside those counts, a second search from 22 new starts, with another learned potential, offered DFT no further path. Paths that begin after some other reaction were refused. That was so for 22 of the first search's tries, so another reaction may come first. Products with no other broken bond were also sought from every side of the bond. In a further try DFT led the etchant to the bond along 5 open lines, which PET-MAD had helped to choose. On a line, one of the etchant's atoms was held near points 0.2 Å apart while the rest relaxed roughly, and was then let go. Saddles were sought freely from the humps of any line that ended as asked. Of 5 starts, 2 gave the step's new bonds with no other change, and 3 took the etchant to another atom or bond. That gave no whole path that could be used.", "zero_point_terms": "They are harmonic, from the vibrations of 9 atoms at and around the reacting bonds, with all the others held.", "warnings": "The optimiser's points go through the program's interface for dynamics, which can warn of a trajectory's energy whenever the search jumps to an unrelated structure. A real change of electronic state at a given structure shows against its single point, and is then listed as a doubt."}, "known_errors": ["For five abstractions of H from silanes and germane by H or Br atoms in the gas, whose measured activation energies are 0.03 to 0.22 eV, r²SCAN+rVV10 and HSE06-D3(BJ) gave no barrier, and CCSD(T) on r²SCAN+rVV10's paths was 67% too low, so all missed our mark. The highest step of one atom's removal didn't predict the measured activation energies of eight whole etches of Si and SiO₂, and missed our mark. Three of those, all by halogens or their atoms, had a stage for which no path to a stable product was found, and the other five were off by 0.8 eV on average (about 80%).", "In a random 44 steps with a whole barrier, a harder search from another seed moved that by a mean 0.04 eV (3%), and lowered no highest saddle by over 0.05 eV, but in two it found only a barrier 0.3 or 0.5 eV (5 or 48%) higher. Of eight with a partial or stray path, it lowered one by 1.05 eV (75% of those barriers' mean). Of 11 with no barrier, it gave a saddle in one. ", "Energies are electronic ones, extrapolated to no smearing, with no zero-point, thermal or entropy terms and no spin–orbit coupling. They hold for this slab and coverage, and the slab's size wasn't varied for this case.", "A surface that earlier steps prepared may not be in its lowest form. ", "So the lack of a path doesn't show that this step is hard.", "An earlier step can leave the site far uphill, by up to 4 eV on diamond and SiC and about 1 eV on H-ended (110) faces of Si and Ge. The next step can relieve that strain, which may then be half or more of its reaction energy."], "doubts": ["Semilocal DFT spreads an unpaired electron too widely, which usually lowers a radical's barriers, and can remove them.", "Spin–orbit coupling is left out. It lowers a free halogen atom more than a bound one, so energies from the gas are too low, slightly for Cl and most for I."], "reacting_bonds": {"mechanism_searched": "The radical binds to the reacting Si atom, and the bond parts. An attack on the bond's other atom is another step.", "where_the_product's_search_began": "directly", "bonds_to_form": ["Si49–Br87"], "bonds_to_break": ["Si49–Si56"]}, "outcome": "No path for this step was found, so the barrier is unknown. The search ended thus: “The search with the potential found no path.” The product is the lowest that a separate search with the potential found, relaxed by DFT.", "values": [{"quantity": "barrier", "definition": "No path was found.", "eV": null}, {"quantity": "reaction energy", "definition": "The energy of the surface after the step less that of the reactants apart. It's negative where the step releases energy.", "eV": {"r²SCAN+rVV10": -1.23, "HSE06-D3(BJ)": -1.14, "rev-vdW-DF2": -1.11, "RPBE": -0.43}, "agreement": "The slab's 3 methods with dispersion agree on the sign, and span 0.12 eV, or 10% of r²SCAN+rVV10's value. RPBE, without dispersion, has the same sign as r²SCAN+rVV10.", "zero_point_term_to_add_eV": {"r²SCAN+rVV10": 0.02}}], "states": {"about": "All of these are r²SCAN+rVV10's, unless a key names another method. An atom's number is its place in the cell, and a bonded neighbour is any atom within about 1.3 times the sum of the covalent radii, which at a saddle can be a mere contact. Energies count from the surface before the step, with any arriving gas far away. Bader's charges are left out where their basins were doubtful, and on a slab with covalent bonds between like atoms, where their signs can mislead. Löwdin's are on another scale, and are too positive by the electrons that their orbitals miss, as their mean shows. Atoms' moments are Hirshfeld's. A slab's gap and edges are those of the whole thin slab at its k-points, surface states and underside included, so they aren't the material's own. Those points omit Γ, so they can overstate even the slab's gap, and serve only to compare states. The dipole is the whole cell's, and is positive where its positive end is on top.", "in_order": [{"state": "the surface before the step", "is": "a minimum", "lengths_Å": {"Si49–Si56": 2.36}, "bonded_neighbours_Å": {"Si49": "F73 1.59, F85 1.60, Si46 2.34, Si56 2.36", "Si56": "F80 1.60, Si53 2.36, Si49 2.36, Si38 2.36"}, "loewdin_charges_e": {"Si49": 1.18, "Si56": 0.64, "mean of all atoms": 0.05}, "gap_eV": {"r²SCAN+rVV10": 2.01, "HSE06-D3(BJ)": 2.44}, "band_edges_from_the_vacuum_eV": {"r²SCAN+rVV10": {"highest_filled": -7.05, "lowest_empty": -5.04}, "HSE06-D3(BJ)": {"highest_filled": -7.43, "lowest_empty": -4.98}}, "dipole_e_Å": -1.23}, {"state": "the arriving gas", "is": "an atom of Br", "bonded_neighbours_Å": {"Br87": "none"}, "loewdin_charges_e": {"Br87": 0.01, "mean of all atoms": 0.01}, "moments_muB": {"molecule": 1.0, "Br87": 1.0}}, {"state": "the surface after the step", "is": "a minimum", "energy_eV": -1.23, "lengths_Å": {"Si49–Br87": 2.2, "Si49–Si56": 3.39}, "bonded_neighbours_Å": {"Si49": "F85 1.59, F73 1.60, Br87 2.20, Si46 2.42", "Si56": "F80 1.60, Si53 2.32, Si38 2.32", "Br87": "Si49 2.20"}, "loewdin_charges_e": {"Si49": 1.3, "Si56": 0.62, "Br87": -0.05, "mean of all atoms": 0.05}, "moments_muB": {"cell": 1.0, "Si56": 0.46}, "gap_eV": {"r²SCAN+rVV10": 1.01, "HSE06-D3(BJ)": 1.37}, "band_edges_from_the_vacuum_eV": {"r²SCAN+rVV10": {"highest_filled": -6.0, "lowest_empty": -4.98}, "HSE06-D3(BJ)": {"highest_filled": -6.3, "lowest_empty": -4.93}}, "dipole_e_Å": -1.09}]}, "structures": {"about": "Positions in Å of the reacting groups and the atoms that hold them, with the vacuum along +z. The minima and saddles are r²SCAN+rVV10's. The slab is periodic in its plane, so two bonded atoms may be printed a cell apart.", "the surface before the step": "Si38 3.88 6.76 12.98; Si46 5.72 2.65 12.91; Si49 5.39 3.62 15.02; Si53 1.92 4.10 14.89; Si56 3.88 5.43 14.93; F73 4.53 2.55 15.84; F80 3.88 6.40 16.20; F85 6.78 3.54 15.80", "the surface after the step": "Si38 3.85 6.81 12.90; Si46 5.72 2.67 13.16; Si49 5.84 2.96 15.56; Si53 1.85 4.08 14.82; Si56 3.70 5.48 14.80; F73 5.69 1.40 15.85; F80 3.73 6.51 16.02; F85 7.36 3.17 15.99; Br87 4.67 3.78 17.23"}, "run_times": ["r²SCAN+rVV10 relaxation, with the learned potential PET-MAD choosing the steps, 11 runs (84 to 87 atoms): 43 to 3,707 s each on 16 vCPUs (AMD EPYC, Intel Xeon).", "r²SCAN+rVV10 single point, with a search for lower electronic states, 13 runs (84 to 87 atoms): 56 to 734 s each on 16 vCPUs (AMD EPYC, Intel Xeon, Intel Xeon 6975P-C).", "search for the lowest product with the learned potential PET-MAD and D3(BJ), 2 runs (86 to 87 atoms): 235 to 253 s each on 16 vCPUs (AMD EPYC).", "r²SCAN+rVV10 relaxation of a molecule in the DFT code, with the learned potential PET-MAD choosing the steps, 2 runs (1 to 2 atoms): 16 to 313 s each on 8 vCPUs (AMD EPYC, AMD EPYC 9755).", "r²SCAN+rVV10 single point of a molecule in the DFT code, with a search for lower electronic states, 2 runs (1 to 2 atoms): 18 to 397 s each on 8 vCPUs (AMD EPYC, AMD EPYC 9755).", "relaxations with the learned potential PET-MAD and D3(BJ) (86 atoms): 131 s on 8 vCPUs (Intel Xeon).", "search for the step's paths with the learned potential PET-MAD and D3(BJ), 2 runs (87 atoms): 347 to 3,671 s each on 16 vCPUs (AMD EPYC).", "starts for a second search with the learned potential PET-MAD and D3(BJ), 2 runs (87 atoms): 72 to 130 s each on 8 vCPUs (AMD EPYC, Intel Xeon).", "searches for saddles and their ends with a learned potential, and not DFT, 2 runs (87 atoms): 26 to 43 s each on one shared H100.", "rev-vdW-DF2 single point of a molecule in the DFT code, with a search for lower electronic states (1 atoms): 193 s on 8 vCPUs (AMD EPYC 9755).", "RPBE single point of a molecule in the DFT code, with a search for lower electronic states (1 atoms): 119 s on 8 vCPUs (Intel Xeon).", "HSE06-D3(BJ) single point of a molecule in the DFT code, with a search for lower electronic states (1 atoms): 175 s on 8 vCPUs (Intel Xeon).", "rev-vdW-DF2 single point, with a search for lower electronic states, 4 runs (86 to 87 atoms): 59 to 217 s each on 16 vCPUs (AMD EPYC, Intel Xeon).", "RPBE single point, with a search for lower electronic states, 4 runs (86 to 87 atoms): 30 to 102 s each on 16 vCPUs (AMD EPYC, Intel Xeon).", "HSE06-D3(BJ) single point, with a search for lower electronic states, 4 runs (86 to 87 atoms): 15 to 18 s each on one H100.", "r²SCAN+rVV10 force constants by finite differences in the DFT code, 4 runs (86 to 87 atoms): 237 to 2,733 s each on 16 vCPUs (AMD EPYC, Intel Xeon).", "r²SCAN+rVV10 force constants by finite differences in the DFT code (1 atoms): 215 s on 8 vCPUs (AMD EPYC 9755).", "single points on a second search's paths with the learned potential PET-MAD and D3(BJ) (87 atoms): 28 s on 4 vCPUs (AMD EPYC).", "r²SCAN+rVV10 search for saddles and their ends in the DFT code, with the learned potential PET-MAD choosing the steps, 2 runs (87 atoms): 6,766 to 17,002 s each on 16 vCPUs (Intel Xeon).", "single points of a molecule or a capped cluster in HSE06-D3(BJ), ωB97M-V, r²SCAN+rVV10, in a triple-zeta basis, in the DFT code, 3 runs (1 to 21 atoms): 3 to 54 s each on 8 vCPUs (AMD EPYC, Intel Xeon).", "CCSD(T) of a molecule or a capped cluster in a triple-zeta basis, with MP2 in a quadruple-zeta one, in the DFT code (20 atoms): 96 s on 16 vCPUs (AMD EPYC).", "CCSD(T) of a molecule or a capped cluster in a triple-zeta basis, with MP2 in a quadruple-zeta one, in the DFT code (1 atoms): 4 s on 8 vCPUs (AMD EPYC).", "CCSD(T) of a molecule or a capped cluster in a triple-zeta basis, with MP2 in a quadruple-zeta one, in the DFT code (21 atoms): 244 s on 32 vCPUs (AMD EPYC).", "search for open lines to the bond with the learned potential PET-MAD and D3(BJ) (87 atoms): 480 s on 16 vCPUs (AMD EPYC).", "r²SCAN+rVV10 search for a direct attack in the DFT code, with the learned potential PET-MAD choosing the steps, 5 runs (87 atoms): 880 to 3,912 s each on 16 vCPUs (AMD EPYC, Intel Xeon).", "search for an intact product with the learned potential PET-MAD and D3(BJ) (87 atoms): 242 s on 16 vCPUs (Intel Xeon)."]}